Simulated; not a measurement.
{"formula": "Cu2SiTe3", "space_group": "Cc", "property": "point defect", "of": {"defect": "interstitial Si"}, "method": {"name": "HSE06 supercell at one k-point, with the atoms held where r²SCAN+rVV10 left them after a search in PBEsol, and corrected for its size", "program": "VASP 6.6.1, with our DFT code for the band gap and the permittivities, our DFT code for the step to the valence-band top, and pydefect 0.10.1 for the correction", "known_error": "This sort of defect wasn't checked systematically, but donors' levels deeper than 0.1 eV were 0.3 eV from measured ones on average, and anion vacancies' 0.5 eV. Any check of this hybrid's levels against measurement, here or in the notes, used r²SCAN's step from the supercell's highest filled level to the valence-band top. None was repeated with the hybrid's own step, which is used here. That step is calculated in our DFT code, and is taken to be the same in VASP."}, "notes": ["Each charge's spin was chosen at a k-point that splits degenerate levels, and in PBEsol unless another came close there, so a higher one may be the true one. Only its likeliest places were calculated, so a lower one may have been missed. Only the nearest neighbours are listed, so longer bonds may be left out.", "The remaining notes are on the crystal's structure and ground state.", "The ground state's two gaps alone don't show whether spin–orbit coupling has inverted the bands.", "r²SCAN+rVV10 puts Cu's and Ag's filled d levels too high, so such a compound's gap is typically 0.6 to 1.1 eV too narrow, and can close.", "With spin–orbit coupling a gap in r²SCAN+rVV10 is usually too narrow, unless the bands are inverted, so it needn't be nearer the real one than the gap without."], "caution": "Some of these results are doubtful; see the notes after them.", "values": {"host_band_gap_eV": 0.87, "stable_charges": [2, 1, 0, -1, -2], "transition_levels": [{"charges": "+2/+1", "above_valence_band_eV": 0.04, "below_conduction_band_eV": 0.84}, {"charges": "+1/0", "above_valence_band_eV": 0.27, "below_conduction_band_eV": 0.6}, {"charges": "0/-1", "above_valence_band_eV": 0.51, "below_conduction_band_eV": 0.36}, {"charges": "-1/-2", "above_valence_band_eV": 0.81, "below_conduction_band_eV": 0.06}]}, "structure": {"cell": {"a": 7.191, "b": 12.532, "c": 7.208, "beta": 108.97}, "sites": [["Cu", "4a", 0, 0.0851, 0], ["Cu", "4a", 0.0127, 0.2534, 0.5045], ["Si", "4a", 0.0219, 0.415, 0.0201], ["Te", "4a", 0.3799, 0.084, 0.1345], ["Te", "4a", 0.3858, 0.2481, 0.6329], ["Te", "4a", 0.391, 0.4151, 0.1265]], "relaxed_in": "r²SCAN+rVV10", "starting_structure": "a calculated one from the Materials Project"}, "ground_state": {"method": "r²SCAN+rVV10", "program": "our DFT code", "energy_above_hull_meV_per_atom": 21, "magnetic_order": "none"}, "notes_on_the_results": {"notes": ["Charges from +4 to −2 were calculated, in a supercell of 48 atoms whose images lie 11.0 Å apart. There, at one mean-value k-point, away from Γ, VASP relaxed 27 defect structures with PBEsol, and then, with r²SCAN+rVV10, the best at each charge that the defect held. A relaxation stops, often at its first step in the second functional, once it is predicted to gain under 4 meV more in the first or 8 meV in the second, and that gain is counted. One that runs out of steps may have up to 50 meV left. The size correction (after Kumagai and Oba) uses a static permittivity of 11.8 to 14.0 by axis, from our DFT code's perturbation theory with r²SCAN. That functional gives this crystal a direct gap of only 0.52 eV, so the permittivity is a rough one, from a coarse k-mesh that avoids the points of high symmetry.", "VASP then ran HSE06 on five of the defect's structures and on the perfect cell, with the atoms held. Those are the states that were stable in r²SCAN or might become so, and the hybrid hasn't tested any other charge. The valence-band top is the perfect cell's highest level, moved by HSE06's own step from its k-point to the true top, and the gap of 0.9 eV is HSE06's by our DFT code. These values leave out spin–orbit coupling, which narrows the ground state's gap by 0.15 eV. The step from the perfect cell's highest filled level to the valence-band top is 0.11 eV, by two HSE06 runs in our DFT code on r²SCAN+rVV10's structures: the perfect supercell at its one k-point, and the crystal's own cell on a k-mesh. Having only one k-point shifts that level, usually downwards through the exact exchange, and counting the step from it cancels that error.", "As the Fermi level rises through the gap, the defect's charge goes from +2 to +1, then 0, then −1, then −2. (+2/+1) lies 0.04 eV above the valence-band top and 0.84 eV below the conduction-band bottom. (+1/0) lies 0.27 eV above the valence-band top and 0.60 eV below the conduction-band bottom. (0/−1) lies 0.51 eV above the valence-band top and 0.36 eV below the conduction-band bottom. (−1/−2) lies 0.81 eV above the valence-band top and 0.06 eV below the conduction-band bottom.", "At a charge of +2, it has 3 Cu at 2.41 to 2.46 Å, 1 Si at 2.71 Å and 2 Te at 2.91 Å. At a charge of +1, with one unpaired electron, it has 3 Cu at 2.42 Å, 1 Si at 2.43 Å and 1 Te at 2.91 Å. At a charge of 0, it has 1 Si at 2.37 Å, 3 Cu at 2.41 Å and 1 Te at 2.85 Å. At a charge of −1, with one unpaired electron, it has 2 Si at 2.30 to 2.37 Å, 2 Cu at 2.48 to 2.58 Å and 1 Te at 2.68 Å, and one Si atom has moved 1.4 Å towards it. At a charge of −2, it has 2 Si at 2.30 to 2.40 Å, 2 Cu at 2.45 to 2.60 Å and 1 Te at 2.77 Å, and one Si atom has moved 1.5 Å towards it.", "That near the valence-band top, and at so high a charge, (+2/+1) may not lie in the gap at all, given the error of the correction for the cell's size. That near the conduction-band bottom, and at so high a charge, (−1/−2) may not lie in the gap at all, given the error of the correction for the cell's size. Not every starting structure settled in the search for a distortion that traps an electron at a charge of +2, so a lower state at a charge of +1 may have been missed.", "The charge +1 is stable by only 0.12 eV, which is within this method's error, so it may not be stable at all.", "The remaining notes are on the crystal's structure and ground state.", "Only estimates put some other structures of this formula higher, so one may still be lower. They rest on stored DFT results in our DFT code's r²SCAN, shifted by a fit to the scale of our DFT code's r²SCAN+rVV10. Only the shift depends on structures that a learned potential relaxed."]}, "run_times": {"this_property": ["Our DFT code, r²SCAN single point (12 atoms, 36 k-points): 15 s on 4 vCPUs (Intel Xeon 6975P-C).", "Our DFT code, r²SCAN single point (12 atoms, 135 k-points): 18 s on 16 vCPUs (AMD EPYC).", "Our DFT code, r²SCAN single point with band energies (12 atoms, 80 k-points, bands at 146 k-points): 3 s on one H100 GPU.", "Our DFT code, r²SCAN single point with band energies (12 atoms, 80 k-points, bands at 37 k-points): 42 s on 4 vCPUs (Intel Xeon Platinum 8488C).", "Our DFT code, r²SCAN single point with band energies (12 atoms, 80 k-points, bands at 15 k-points): 9 s on 16 vCPUs (AMD EPYC).", "Our DFT code, HSE06 single point with band energies (12 atoms, 60 k-points, bands at 4 k-points): 4.3 min on 16 vCPUs (AMD EPYC).", "Our DFT code, HSE06 single point (12 atoms, 60 k-points): 3.3 min on 16 vCPUs (AMD EPYC).", "Our DFT code, r²SCAN single point with band energies (12 atoms, 4×4×4 k-mesh, bands at 4 k-points): 17 s on 4 vCPUs (Intel Xeon 6975P-C).", "Our DFT code, r²SCAN DFPT permittivity and Born charges with their ground state (12 atoms, 3×3×3 k-mesh): 14 min on 4 vCPUs (Intel Xeon 6975P-C).", "Our DFT code, r²SCAN DFPT Γ-point phonons with their ground state (12 atoms, 3×3×3 k-mesh): 40 min on 16 vCPUs (Intel Xeon).", "pydefect, finite-size charge corrections, 29 runs: 2 to 6 s each on 4 vCPUs, summing to 66 s.", "Our DFT code, HSE06 single point of the perfect supercell for the step to the valence-band top (48 atoms, 1 k-point): 35 s on 16 vCPUs (Intel Xeon).", "Our DFT code, HSE06 single point with band edges for the step to the valence-band top (12 atoms, 80 k-points): 89 s on 16 vCPUs (Intel Xeon).", "Its runs, timed or not, include those on the perfect crystal, and the semilocal search for the defect's structures."]}}